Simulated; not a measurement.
{"formula": "YAg5Cl8", "space_group": "I-4", "property": "Bader charges", "method": {"name": "r²SCAN, with Bader's analysis of the density", "program": "our DFT code", "known_error": "In our tests on over 100 crystals, our DFT code's and VASP's mean charges of an element differed by 0.01 e in the median, and by about 0.3 e at most, in perchlorates, where our DFT code's match a calculation with all the electrons."}, "notes": ["A Bader charge is not an oxidation state: in a salt it's usually smaller, and in an alloy it also counts how the atoms share the space.", "Our own script averages the atoms' charges, and gives any maximum of the density on a bond between two like atoms of a non-metal or metalloid to those atoms.", "The remaining notes are on the crystal's structure and ground state.", "r²SCAN puts Cu's and Ag's filled d levels too high, so such a compound's gap is typically 1 to 2 eV too narrow, and can close."], "values": {"mean_charges_e": {"Ag": 0.63, "Y": 2.2, "Cl": -0.67}, "mean_basin_volumes_Å3": {"Ag": 19.7, "Y": 14.1, "Cl": 24.5}}, "structure": {"cell": {"a": 8.647, "c": 8.264}, "sites": [["Ag", "2a", 0, 0, 0], ["Ag", "8g", 0.1267, 0.2496, 0.6559], ["Y", "2c", 0, 0.5, 0.25], ["Cl", "8g", 0.0289, 0.3064, 0.9522], ["Cl", "8g", 0.0448, 0.2062, 0.3387]], "relaxed_in": "r²SCAN", "starting_structure": "a calculated one from the Alexandria database"}, "ground_state": {"method": "r²SCAN", "program": "our DFT code", "energy_above_hull_meV_per_atom": 31, "magnetic_order": "none"}, "run_times": {"this_property": ["Our DFT code, r²SCAN single point with Bader charges (14 atoms, 5×5×5 k-mesh): 34 s on 4 vCPUs (Intel Xeon)."]}}